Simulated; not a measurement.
{"formula": "AgCu2PS4", "space_group": "I-42m", "property": "band gap", "method": {"name": "HSE06, without phonons or spin–orbit coupling, but for the values that name the coupling", "program": "dft", "known_error": "In our tests on 80 compounds of Cu or Ag, HSE06 missed the measured gap by 0.35 eV on average, and was usually too narrow."}, "notes": ["Coordinates of k are in the reciprocal axes of the conventional cell."], "structure": {"cell": {"a": 5.503, "c": 9.73}, "sites": [["Ag", "2a", 0, 0, 0], ["Cu", "4d", 0, 0.5, 0.25], ["P", "2b", 0, 0, 0.5], ["S", "8i", 0.2139, 0.2139, 0.3722]], "relaxed_in": "r²SCAN", "starting_structure": "a calculated one from the Alexandria database"}, "values": {"band_gap_eV": 2.54, "gap_type": "direct", "valence_top_at": "Γ", "conduction_bottom_at": "Γ", "least_direct_gap_eV": 2.54, "band_gap_with_spin_orbit_eV": 2.53}, "ground_state": {"method": "r²SCAN", "program": "dft", "energy_above_hull_meV_per_atom": 0, "band_gap_eV": 1.63, "magnetic_order": "none"}, "notes_on_the_results": {"notes": ["The valence bands are as high at the zone-boundary point k = (0.5, 0.5, 0), to within 0.01 eV.", "The gap with spin–orbit coupling is HSE06's, less the 0.01 eV that the coupling takes from the gap in r²SCAN on this structure."]}, "run_times": {"this_property": ["HSE06 single point with band energies (8 atoms, 75 k-points, bands at 3 k-points): 27 s on 16 vCPUs (AMD EPYC).", "r²SCAN+SOC single point with band energies (8 atoms, 75 k-points, with a search for the band edges over many further k-points): 16 s on 16 vCPUs (AMD EPYC).", "Together these used 11 vCPU-minutes.", "Of these, the runs added for a study of the band edges with spin–orbit coupling (methods run: r²SCAN+SOC) used 4.3 vCPU-minutes.", "A calculation may also rest on runs that weren't added for it."]}}